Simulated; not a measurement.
{"film": "Mo", "face": "Mo(321)", "precursor": "MoO2(acac)2", "co_reactants": ["O2", "H2"], "abbreviations": {"Hacac": "acetylacetone (enol), C5H8O2", "acac": "acetylacetonate, C5H7O2"}, "about": "A calculated cycle of thermal atomic layer deposition (ALD), in growth on one face of the film itself, so it says nothing of nucleation on another material. Its values are calculated, and use a measurement only where they say so. The precursor and the process may never have been tried, and volatility wasn't calculated. * marks an adsorbed species, (g) a gas and (s) a solid. Formulas show which atoms are joined, and no multiple bonds.", "caveat": "In rev-vdW-DF2's tests of this slab with Cl, CO and an adatom, a finer k-mesh than the energies' moved an energy of adsorption by up to 0.02 eV (0.9%), a wider cell (where the site was the same) by 0.010 eV (0.5%), and more held layers by 0.007 eV (0.4%), where the percentages are of those energies' mean size.", "series": ["Thermal ALD on Mo(321) with O2 and then H2, in which the metal's precursor changes", "Thermal ALD on Mo(321) from MoO2(acac)2, in which the co-reactant changes", "Thermal ALD from MoO2(acac)2 and O2 and then H2, in which the film or its face changes"], "conditions": "MoO2(acac)2 at 10 Pa for 2 s, then O2 at 100 Pa for 10 s, then H2 at 100 Pa for 10 s, each followed by 5 s in vacuum.", "method": {"slab": "The slab was cut from the crystal at rev-vdW-DF2's lattice (a = 3.149 Å), and is 8.2 Å thick, with its lowest 45% of atoms held. It has narrow (110) terraces, between close-packed steps.", "dft": "Plane-wave PAW DFT in our DFT code. Each adsorbed fragment and each step was calculated alone on a slab about 11 to 14 Å wide. Learned potentials proposed poses and paths, and rev-vdW-DF2 gave the structures and the adsorbates' harmonic vibrations. r²SCAN+rVV10, optB88-vdW and RPBE are single points on those. optB88-vdW is close kin to rev-vdW-DF2, so their agreement shows little. RPBE has no dispersion, and can leave a molecule unbound on those structures, which acts as a false barrier to its landing, so its kinetics means little for bulky precursors.", "network": "The steps were listed by rule: the loss of each ligand, the scissions of small fragments, chosen transfers of H and of ligands, and the ways to volatile products. A step outside that list may be faster. A metal complex or silane that any of our cycles doses is taken only in the pose in which it lands, even where a step makes it on the face. Some have a form that is lower by 0.2 to about 2 eV, so such a step can be far too slow. A larger ligand breaks down only by the one or two routes that a rough search with the learned potential PET-MAD found easiest, and takes H in one order. That choice matters: for one Ru precursor, adding other cycles' carbon fragments cut the growth 7 to 600 times, and the precursor's own deposition thousands of times.", "rates": "Harmonic transition-state theory, on the adsorbates' own modes less a saddle's lowest, with those under 50 cm⁻¹ raised to that, and ideal gases with their full entropy. There's no tunnelling, and equivalent paths count once. Diffusion and a molecule's landing in its adsorbed state are assumed to have no barrier. An atom joins or leaves a solid, with no barrier, as a bare adatom. On a flat face a lone one usually lies well above the solid, so the last ligand may leave more easily at a real step or island. A metal atom can also do so with one of the face's O, as at a kink, and in a further run with one halogen. Either can give etching, which may or may not be real. Where DFT's layers of a compound film's own elements, or of Al or Zn, gather into islands, atoms also pass straight between those and the solids, which can speed etching as well as growth, though a step's values are a lone adatom's. Other atoms first have to leave theirs.", "simulation": "Our own mean-field rate equations, with 15 sites a nm² and nothing fitted to measurements, ran from the clean face for up to 100 cycles. Residues can go on building up for thousands, so even a growth that isn't marked as still changing may later fall, or stop. By-products never return, one with a metal, Si or B but no C or H leaves no faster than its vapour pressure in that functional allows (where it isn't also a reactant, and the calculated solids and 100 Pa of O2 can make it up; RPBE's is often many powers of ten above the others', and can give false etching), and the face keeps its structure. In a cycle, residues stay on top and block the face, and a solid that their chemical potentials favour is only noted. The precursor was also run by itself, on the steps that all its cycles on this face share, and once more with its metal's carbides, nitrides, oxides and phosphides free to grow and one atomic layer of the film within reach. Any carbon of its own can also become graphite, with no barrier, in a third such run, and in no other. In those three its own O, and its N except on a nitride, are crowded as its other fragments are. No other solid has a surface of its own, so the model can miss the growth of an oxide that ends a real window. The cycles ended sooner only where they repeated exactly, or were very slow to integrate. Any others are marked as still changing if their deposit varied by over 5% plus 0.005 atoms a nm² in the last 30, unless they swing. A swing's mean can depend on the time steps. Bare foreign adatoms that are under 1e-20 a site name no solid, unless the face also holds islands of them, or bare carbon chains.", "crowding": "A fragment's binding weakens as in DFT's layers of it, or of one with the same two or more atoms other than H, and steeply beyond the densest, which a small cell can make too sharp for a large ligand. Any other, and NH3, is raised by the layer's spreading pressure times its van der Waals footprint, and if it's volatile by at most its binding. Any attraction in DFT's layers is left out, unless single atoms gather into islands. A gas with a calculated vapour pressure counts as volatile above 1e-4 Pa, a sharp switch that can itself start or stop the growth. Only this cycle's own layers lend their curves, so another cycle on this face may crowd the same fragment differently. A molecule that may lie on top of the layer takes almost no room, so one that evaporates slowly can pile up past a layer. A metal complex's saddle is raised as its reactants are, and any other by the mean of its two sides. There are no hydrogen bonds between unlike species, so NH3 and H2O are hindered too much. In 5678 of our rev-vdW-DF2 calculations of a fragment or a saddle in a layer of another, made after this rule was chosen, the mean rise was 0.52 eV, and 0.80 eV by this rule, whose mean error was 0.50 eV (77% of the rises' mean size). 40% of those layers were of O, CO, Cl or F, and 75% on pure metals. A full layer can jam, since a step's products need their whole size in it, which can give a false lack of growth. Growth can be very sensitive to those sizes: making one residue 7% smaller cut one cycle's a hundredfold, and giving fragments that differ only in H their own sizes, in place of one, moved some onsets by over 200 K, in several functionals alike. The model also assumes that H crowds only H, that bare metal atoms crowd only each other, that a co-reactant's own O, N, halogen, Si, B, Al or Zn species crowd only each other (but for O beside a halide or oxide precursor), and that all the rest crowd each other. In DFT's layers those groups do crowd each other. The assumption stands in for a real layer's defects and for reactions on top of it, so the groups' amounts can add up to more than a real face holds. One further run has a single group. Where a layer was calculated in two cells, and its lone fragment binds more strongly in the wider one than in the narrower, that gain is left out, as is any smaller repulsion."}, "checks_against_measurements": ["This model missed our pass mark against published processes (70% of each outcome right, and temperatures within 50 K, better than guessing their median and 75% in order). So did an earlier version, whose cases guided its changes. It ran at its own doses, on flat faces, and is fitted to no case, but wasn't built blind to any. Growth counted, self-limited or not, at any temperature that the paper tried, unless one foreign solid stayed favoured. The figures are rev-vdW-DF2's. Its new cases are too few for a pass. Of 6 processes that grew the metal, it grew it in 3, but all of those are just old cases with one more dose. In 6 that grew an oxide or a nitride, it grew no metal, but nothing else either. For 7 precursors, its temperatures of decomposition were a mean 219 K from the published ones (42% of the absolute temperature; +162 K with its sign), or 120 K (23%; +40 K) if their carbon can become graphite, against 85 K for guessing their median. Many of the published ones are only upper bounds, and one is disputed. On the old cases, which are no test of the changes, it grew the metal in 19 of the 24 that did (RPBE in 4, and rev-vdW-DF2 in 2 if every adsorbate crowds every other), and wrongly in 3 of the 11 that didn't. It was off by 78 K (16%; +58 K) in 18 lowest reported temperatures of growth, against 47 K for guessing, and by 267 K (50%; +255 K) in 8 of decomposition, or 126 K (24%; +37 K) with graphite, against 86 K. Temperatures outside 50 to 650 °C count as those ends, and without graphite 9 of the 15 precursors didn't decompose below 650 °C. Most of the processes that grew the metal burn the ligands of Ru, Rh or Ir, and none confirms the model's growth from a chloride, or of a silicide or an aluminide.", "Against the tabulated enthalpies of 26 whole reactions of 12 precursors (halides, carbonyls and RuO₄), for each molecule of precursor, the mean absolute error was 1.57 eV (47% of the mean size) in rev-vdW-DF2, 1.59 (47%) in r²SCAN+rVV10, 1.94 (57%) in optB88-vdW and 1.76 (52%) in RPBE. Every one was too far uphill in every method, so the methods' spread doesn't show this error. VASP repeated three of them in all but RPBE, and was a further 0.05 to 0.36 eV uphill (2% to 13% of the error). In rev-vdW-DF2, 93 differences between them of over 0.3 eV (5.1 on average) were 15% off, and 95% had the right sign. So rev-vdW-DF2 missed our pass mark (0.5 eV and 15%). For 3 that burn two precursors' ligands, the mean absolute error was 5.53 eV (8.9% of the mean size) in rev-vdW-DF2, 4.46 (7.1%) in r²SCAN+rVV10, 5.67 (9.1%) in optB88-vdW and 4.88 (7.8%) in RPBE. So rev-vdW-DF2 missed our pass mark (the same).", "Against 15 barriers of small molecules on Ru, Rh, Ir and NiAl, derived from measurements (three are those of functionals that match molecular beams, one of them RPBE), the mean absolute error was 0.41 eV (46% of the mean size) in rev-vdW-DF2, 0.50 (55%) in r²SCAN+rVV10, 0.35 (39%) in optB88-vdW and 0.16 (18%) in RPBE. On average rev-vdW-DF2 put the 7 from the gas 0.56 eV (77%) too low, the 5 splittings on the surface 0.29 eV (31%) too low and the 3 recombinations 0.28 eV (22%) too high. In rev-vdW-DF2, 29 differences between them of over 0.2 eV (0.87 on average) were 58% off, and 86% had the right sign. So rev-vdW-DF2 missed our pass mark (0.2 eV and 25%, with differences under 50% off and 85% right in sign). RPBE met it. Trends between faces are barely tested. No measured case had a halogen, a precursor or a large ligand, or was on Mo or a silicide.", "Against 9 binding energies of H, O and small molecules on Ru, Rh and Ir, derived from measurements, the mean absolute error was 0.33 eV (29% of the mean size) in rev-vdW-DF2, 0.49 (43%) in r²SCAN+rVV10, 0.33 (29%) in optB88-vdW and 0.29 (25%) in RPBE. In rev-vdW-DF2, all of them were too strong. RPBE's error is mostly that of NH₃ and two alkanes, which it binds too weakly or not at all. In rev-vdW-DF2, 7 differences between them of over 0.2 eV (0.61 on average) were 25% off, and 100% had the right sign. So rev-vdW-DF2 missed our pass mark (0.2 eV and 25%, with differences under 50% off and 85% right in sign). Trends between faces are barely tested. No measured case had a halogen, a precursor or a large ligand, or was on Mo or a compound."], "this_network": {"fragments": 92, "steps": {"with a saddle": 172, "with no saddle on their lowest proposed path": 5, "with an estimated top": 5}, "layers": 11}, "how_steps_are_given": "Each functional's list is the reaction energy and the barrier (electronic, in eV), and log10 of the rate constant per second at 200, 300 and 400 °C. All are for the bare face, and count from reactants that lie apart, so crowding changes them. A rate is the constant times each reactant's coverage, and a landing's is for one site at its dose's pressure. The bonds and the prefactor are rev-vdW-DF2's, and the prefactor goes with the electronic barrier at 300 °C. The lists of fastest steps rank only scissions, chosen transfers and desorption, and not additions or most other reverse steps, which may be faster.", "cycle": {"simulation": "rev-vdW-DF2's at 650 °C", "outcome": "self-limited growth", "its last cycle's balance for each Mo atom, to two figures, without traces but with side reactions, which an endless supply of gas can make huge": "MoO2(acac)2(g) + 2.4 O2(g) → Mo(s) + 0.074 CO2(g) + 0.063 C2H2(g) + 9.8 CO(g) + 6.2 H2(g) + 0.79 H2O(g)", "route": "One closed route along that cycle's net flows, for one unit of Mo. Others run beside it, so its net reaction needn't be the balance. On balance this route takes up no H2.", "net": {"reaction": "MoO2(acac)2(g) + 2 O2(g) → Mo(s) + 10 CO(g) + 7 H2(g)", "electronic energy, and free energy at 200, 300 and 400 °C with each gas at 1 bar, in eV": {"rev-vdW-DF2": [7.54, -3.99, -5.99, -7.98], "r²SCAN+rVV10": [9.0, -2.54, -4.53, -6.53], "optB88-vdW": [7.14, -4.39, -6.38, -8.38], "RPBE": [5.48, -6.06, -8.05, -10.05]}, "agreement": "The functionals agree on the sign at 300 °C, where they differ by up to 3.52 eV, or 56% of its mean size.", "by_other_methods": {"about": "Enthalpy at 298 K, partly from measurement. The gases and the solid's free atoms are in each method, in Gaussians, with rev-vdW-DF2's vibrations. The atoms condense by their elements' measured enthalpies of sublimation (CRC Handbook, 2000), and a compound forms from its elements in rev-vdW-DF2. It has no spin–orbit coupling, whose lowering of a heavy atom would put deposition further downhill. No rate or simulation uses it. Against the tabulated enthalpies of 12 reductions of gaseous halides and oxides by H₂, the mean absolute error was 0.46 eV (20% of the mean size) in ωB97M-V, 0.55 (23%) in ωB97M(2) and 0.35 (15%) in CCSD(T). So ωB97M-V missed our pass mark (0.5 eV and 15%). On the 26 reactions by which the slabs' methods were checked, the mean absolute error was 0.72 eV (21% of the mean size) in ωB97M-V, 0.85 (25%) in ωB97M(2) and 0.32 (9.4%) in CCSD(T). On the 3 that burn ligands, the mean absolute error was 1.68 eV (2.7% of the mean size) in ωB97M-V, 1.68 (2.7%) in ωB97M(2) and 0.32 (2.1%) in CCSD(T) (on the 1 that gave a value). No scored case had Rh or Ir.", "enthalpy_at_25_°C_eV": {"CCSD(T)": 0.9, "ωB97M-V": 1.21, "ωB97M(2)": 1.88}}}, "doses": [{"dose": "MoO2(acac)2", "sum": "MoO2(acac)2(g) + 4 O* → Mo(s) + 10 CO(g) + 7 H2(g)", "steps": [{"step": "MoO2(acac)2(g) → MoO2(acac)2*", "rev-vdW-DF2": [-7.17, 0.0, 3.7, 3.6, 3.6], "r²SCAN+rVV10": [-8.0, 0.0, 3.7, 3.6, 3.6], "optB88-vdW": [-6.97, 0.0, 3.7, 3.6, 3.6], "RPBE": [-3.54, 0.0, 3.7, 3.6, 3.6]}, {"step": "MoO2(acac)2* → MoO2(acac)* + acac*", "note": "Its lowest proposed path had no saddle. Any further barrier is the height of a pose on that path over the lowest one.", "rev-vdW-DF2": [-1.91, 7.7, 8.7, 9.4], "r²SCAN+rVV10": [-2.15, 0.55, 6.6, 7.8, 8.7], "optB88-vdW": [-1.71, 0.23, 10.0, 10.6, 11.1], "RPBE": [-1.48, 0.0, 13.0, 13.1, 13.1], "log10_prefactor": 12.6}, {"step": "MoO2(acac)* → MoO(acac)* + O*", "rev-vdW-DF2": [-0.87, 0.28, 9.9, 10.5, 10.8], "r²SCAN+rVV10": [-0.92, 0.32, 9.6, 10.2, 10.6], "optB88-vdW": [-0.94, 0.25, 10.2, 10.7, 11.0], "RPBE": [-0.99, 0.11, 11.8, 12.0, 12.1], "bonds_at_the_saddle": "Mo–O 2.62 Å", "log10_prefactor": 13.0}, {"step": "MoO(acac)* → MoO* + acac*", "rev-vdW-DF2": [0.17, 0.67, 6.0, 7.3, 8.2], "r²SCAN+rVV10": [0.23, 0.77, 4.9, 6.4, 7.4], "optB88-vdW": [0.18, 0.54, 7.3, 8.4, 9.2], "RPBE": [-0.06, 0.21, 10.9, 11.4, 11.7], "bonds_at_the_saddle": "Mo–C 3.02 Å", "log10_prefactor": 13.2}, {"step": "acac* → CH3C(O)CHC(CH2)O* + H*", "times": "2", "rev-vdW-DF2": [-0.64, 0.38, 10.0, 10.5, 10.9], "r²SCAN+rVV10": [-0.77, 0.36, 10.1, 10.6, 11.0], "optB88-vdW": [-0.58, 0.42, 9.6, 10.2, 10.6], "RPBE": [-0.47, 0.53, 8.4, 9.2, 9.8], "bonds_at_the_saddle": "C–H 1.46 Å", "log10_prefactor": 13.8}, {"step": "CH3C(O)CHC(CH2)O* → CH2C(O)CHC(CH2)O* + H*", "times": "2", "rev-vdW-DF2": [-0.37, 0.55, 7.9, 8.8, 9.3], "r²SCAN+rVV10": [0.56, 7.8, 8.6, 9.2], "optB88-vdW": [-0.36, 0.6, 7.4, 8.3, 9.0], "RPBE": [-0.2, 0.75, 5.7, 6.9, 7.8], "bonds_at_the_saddle": "C–H 1.46 Å", "log10_prefactor": 13.6}, {"step": "CH2C(O)CHC(CH2)O* → CH2C(O)CHC(CH)O* + H*", "times": "2", "rev-vdW-DF2": [-0.73, 0.47, 9.5, 10.0, 10.5], "r²SCAN+rVV10": [-0.85, 0.46, 9.6, 10.2, 10.6], "optB88-vdW": [-0.66, 0.58, 8.3, 9.1, 9.6], "RPBE": [-0.54, 0.72, 6.8, 7.8, 8.6], "bonds_at_the_saddle": "C–H 1.56 Å", "log10_prefactor": 14.2}, {"step": "CH2C(O)CHC(CH)O* → CH2C(O)CHC(C)O* + H*", "times": "2", "rev-vdW-DF2": [-0.62, 0.3, 10.9, 11.4, 11.7], "r²SCAN+rVV10": [-0.69, 0.31, 10.8, 11.2, 11.5], "optB88-vdW": [-0.65, 0.33, 10.5, 11.0, 11.4], "RPBE": [-0.66, 0.32, 10.7, 11.2, 11.5], "bonds_at_the_saddle": "C–H 1.50 Å", "log10_prefactor": 14.0}, {"step": "CH2C(O)CHC(C)O* → CH2C(O)CC(C)O* + H*", "times": "2", "rev-vdW-DF2": [-0.05, 1.07, 3.6, 5.3, 6.5], "r²SCAN+rVV10": [-0.11, 1.12, 3.1, 4.9, 6.1], "optB88-vdW": [0.12, 1.28, 1.3, 3.4, 4.9], "RPBE": [0.12, 1.29, 1.2, 3.3, 4.8], "bonds_at_the_saddle": "C–H 1.61 Å", "log10_prefactor": 14.7}, {"step": "CH2C(O)CC(C)O* → CHC(O)CC(C)O* + H*", "times": "2", "rev-vdW-DF2": [-0.58, 0.39, 10.1, 10.7, 11.0], "r²SCAN+rVV10": [-0.66, 0.4, 10.0, 10.6, 11.0], "optB88-vdW": [-0.6, 0.44, 9.6, 10.2, 10.7], "RPBE": [-0.62, 0.4, 10.0, 10.5, 10.9], "bonds_at_the_saddle": "C–H 1.54 Å", "log10_prefactor": 14.1}, {"step": "CHC(O)CC(C)O* → CC(O)CC(C)O* + H*", "times": "2", "rev-vdW-DF2": [0.08, 0.91, 5.1, 6.5, 7.5], "r²SCAN+rVV10": [0.01, 0.92, 5.0, 6.4, 7.5], "optB88-vdW": [0.08, 1.01, 4.1, 5.7, 6.8], "RPBE": [0.03, 0.98, 4.4, 6.0, 7.1], "bonds_at_the_saddle": "C–H 1.64 Å", "log10_prefactor": 14.6}, {"step": "CC(O)CC(C)O* → CC(C)O* + CCO*", "times": "2", "rev-vdW-DF2": [-0.15, 1.2, 1.5, 3.7, 5.2], "r²SCAN+rVV10": [-0.18, 1.2, 1.6, 3.7, 5.2], "optB88-vdW": [-0.11, 1.28, 0.7, 2.9, 4.5], "RPBE": [-0.25, 1.19, 1.7, 3.8, 5.3], "bonds_at_the_saddle": "C–C 2.17 Å", "log10_prefactor": 14.2}, {"step": "CC(C)O* → CCO* + C*", "times": "2", "rev-vdW-DF2": [-0.25, 1.03, 3.2, 5.0, 6.3], "r²SCAN+rVV10": [-0.33, 1.06, 2.8, 4.7, 6.1], "optB88-vdW": [-0.31, 1.03, 3.2, 5.0, 6.3], "RPBE": [-0.34, 0.98, 3.7, 5.5, 6.7], "bonds_at_the_saddle": "C–C 2.15 Å", "log10_prefactor": 14.1}, {"step": "CCO* → CO* + C*", "times": "4", "rev-vdW-DF2": [0.04, 0.85, 4.3, 5.8, 6.9], "r²SCAN+rVV10": [0.06, 0.98, 2.9, 4.7, 6.0], "optB88-vdW": [0.04, 0.85, 4.3, 5.8, 6.9], "RPBE": [0.0, 0.85, 4.3, 5.9, 6.9], "bonds_at_the_saddle": "C–C 1.98 Å", "log10_prefactor": 13.3}, {"step": "MoO* → Mo(s) + O*, as at a kink, with no saddle by assumption", "reaction_energy_eV": {"rev-vdW-DF2": -0.34, "r²SCAN+rVV10": -0.37, "optB88-vdW": -0.3, "RPBE": -0.28}}, {"step": "C* + O* → CO*", "times": "6", "rev-vdW-DF2": [1.35, 1.9, -6.9, -3.4, -0.9], "r²SCAN+rVV10": [1.5, 2.06, -8.6, -4.8, -2.1], "optB88-vdW": [1.36, 1.9, -6.9, -3.4, -0.9], "RPBE": [1.21, 1.83, -6.2, -2.8, -0.4], "bonds_at_the_saddle": "C–O 1.81 Å", "log10_prefactor": 13.3}, {"step": "CO* → CO(g)", "times": "10", "rev-vdW-DF2": [2.23, 2.23, -7.3, -3.2, -0.4], "r²SCAN+rVV10": [2.42, 2.42, -9.3, -4.9, -1.8], "optB88-vdW": [2.12, 2.12, -6.1, -2.3, 0.4], "RPBE": [1.59, 1.59, -0.5, 2.4, 4.4], "log10_prefactor": 16.4}, {"step": "2 H* → H2*", "times": "7", "rev-vdW-DF2": [1.09, 1.13, 1.6, 3.8, 5.3], "r²SCAN+rVV10": [1.22, 1.23, 0.1, 2.6, 4.3], "optB88-vdW": [1.1, 1.15, 1.4, 3.6, 5.1], "RPBE": [1.1, 1.13, 1.5, 3.7, 5.2], "bonds_at_the_saddle": "H–H 1.11 Å", "log10_prefactor": 13.7}, {"step": "H2* → H2(g)", "times": "7", "rev-vdW-DF2": [0.44, 0.44, 10.3, 11.0, 11.5], "r²SCAN+rVV10": [0.57, 0.57, 8.9, 9.9, 10.5], "optB88-vdW": [0.41, 0.41, 10.6, 11.3, 11.8], "RPBE": [0.27, 0.27, 12.1, 12.5, 12.8], "log10_prefactor": 14.9}]}, {"dose": "O2", "sum": "2 O2(g) → 4 O*", "steps": [{"step": "O2(g) → O2*", "times": "2", "rev-vdW-DF2": [-3.82, 0.0, 5.2, 5.1, 5.1], "r²SCAN+rVV10": [-3.92, 0.0, 5.2, 5.1, 5.1], "optB88-vdW": [-3.86, 0.0, 5.2, 5.1, 5.1], "RPBE": [-3.13, 0.0, 5.2, 5.1, 5.1]}, {"step": "O2* → 2 O*, with no saddle by assumption", "times": "2", "note": "Many starts of O2* fell apart as they relaxed on the learned potential PET-MAD, so the simulation lets it split and rejoin with no saddle, beside any path that has one. DFT didn't test that.", "reaction_energy_eV": {"rev-vdW-DF2": -4.68, "r²SCAN+rVV10": -4.94, "optB88-vdW": -4.68, "RPBE": -4.44}}]}]}, "competing_reactions": {"fastest_steps_of_each_reactant_and_ligand": {"MoO2(acac)2*": [{"step": "MoO2(acac)2* → MoO(acac)2* + O*", "rev-vdW-DF2": [-1.41, 0.14, 10.9, 11.1, 11.3], "r²SCAN+rVV10": [-1.65, 0.14, 10.8, 11.1, 11.3], "optB88-vdW": [-1.26, 0.15, 10.8, 11.0, 11.2], "RPBE": [-0.81, 0.15, 10.7, 11.0, 11.2], "bonds_at_the_saddle": "Mo–O 3.33 Å", "log10_prefactor": 12.3}, {"step": "MoO2(acac)2* → MoO2(acac)* + acac*", "values": "as above"}, {"step": "MoO2(acac)2* → MoO2(CH3C(O)CHC(CH2)O)(acac)* + H*", "rev-vdW-DF2": [-1.48, 0.59, 7.7, 8.6, 9.3], "r²SCAN+rVV10": [-1.71, 0.5, 8.6, 9.4, 9.9], "optB88-vdW": [-1.28, 0.62, 7.3, 8.3, 9.1], "RPBE": [-0.7, 0.42, 9.5, 10.1, 10.6], "bonds_at_the_saddle": "C–H 1.40 Å", "log10_prefactor": 13.8}, {"step": "MoO2(acac)2* → MoO2(acac)2(g)", "rev-vdW-DF2": [7.17, 7.17, -55.4, -41.9, -32.5], "r²SCAN+rVV10": [8.0, 8.0, -64.3, -49.3, -38.8], "optB88-vdW": [6.97, 6.97, -53.3, -40.2, -31.0], "RPBE": [3.54, 3.54, -16.8, -10.0, -5.3], "log10_prefactor": 21.1}], "O2*": [{"step": "O2* → 2 O*", "note": "Its lowest proposed path had no saddle. Any further barrier is the height of a pose on that path over the lowest one.", "rev-vdW-DF2": [-4.68, 0.0, 13.0, 13.1, 13.1], "r²SCAN+rVV10": [-4.94, 0.0, 13.0, 13.1, 13.1], "optB88-vdW": [-4.68, 0.0, 13.0, 13.1, 13.1], "RPBE": [-4.44, 0.0, 13.0, 13.1, 13.1], "log10_prefactor": 13.1}, {"step": "O2* → O2(g)", "rev-vdW-DF2": [3.82, 3.82, -23.7, -16.7, -11.8], "r²SCAN+rVV10": [3.92, 3.92, -24.7, -17.6, -12.6], "optB88-vdW": [3.86, 3.86, -24.1, -17.1, -12.1], "RPBE": [3.13, 3.13, -16.4, -10.7, -6.7], "log10_prefactor": 16.9}], "H2*": [{"step": "H2* → 2 H*", "rev-vdW-DF2": [-1.09, 0.04, 13.0, 13.1, 13.1], "r²SCAN+rVV10": [-1.22, 0.01, 13.0, 13.1, 13.1], "optB88-vdW": [-1.1, 0.05, 13.0, 13.1, 13.1], "RPBE": [-1.1, 0.03, 13.0, 13.1, 13.1], "bonds_at_the_saddle": "H–H 1.11 Å", "log10_prefactor": 13.4}, {"step": "H2* → H2(g)", "values": "as above"}, {"step": "H2* + O* → OH* + H*", "rev-vdW-DF2": [-0.31, 0.92, 3.4, 5.0, 6.2], "r²SCAN+rVV10": [-0.37, 0.96, 3.0, 4.7, 5.9], "optB88-vdW": [-0.32, 0.94, 3.2, 4.9, 6.1], "RPBE": [-0.44, 0.8, 4.7, 6.1, 7.1], "bonds_at_the_saddle": "H–H 1.08 Å, H–O 1.27 Å", "log10_prefactor": 13.1}], "acac*": [{"step": "acac* → CH3C(O)CHC(CH2)O* + H*", "values": "as above"}, {"step": "acac* + O* → CH3C(O)CHC(CH2)O* + OH*", "rev-vdW-DF2": [0.14, 1.26, 0.3, 2.5, 4.1], "r²SCAN+rVV10": [0.08, 1.33, -0.5, 1.9, 3.6], "optB88-vdW": [0.2, 1.14, 1.6, 3.6, 5.0], "RPBE": [0.19, 1.04, 2.6, 4.4, 5.7], "bonds_at_the_saddle": "C–H 1.46 Å, H–O 1.19 Å", "log10_prefactor": 13.6}]}, "the_precursor_alone": {"about": "One dose and purge of the precursor on the clean face at 400 °C, in rev-vdW-DF2's simulation.", "gases_given_off_less_taken_up_per_nm2": {"H2(g)": 15, "CO(g)": 12, "MoO2(acac)2(g)": -2.1}, "left_on_each_nm2": {"C*": 5.3, "C2*": 1.9, "O*": 0.85}, "one_of_its_routes": "MoO2(acac)2(g) → Mo(s) + 6 CO(g) + 7 H2(g) + 4 C*", "steps": [{"step": "MoO2(acac)2(g) → MoO2(acac)2*", "values": "as above"}, {"step": "MoO2(acac)2* → MoO2(acac)* + acac*", "values": "as above"}, {"step": "MoO2(acac)* → MoO(acac)* + O*", "values": "as above"}, {"step": "MoO(acac)* → MoO* + acac*", "values": "as above"}, {"step": "acac* → CH3C(O)CHC(CH2)O* + H*", "times": "2", "values": "as above"}, {"step": "CH3C(O)CHC(CH2)O* → CH2C(O)CHC(CH2)O* + H*", "times": "2", "values": "as above"}, {"step": "CH2C(O)CHC(CH2)O* → CH2C(O)CHC(CH)O* + H*", "times": "2", "values": "as above"}, {"step": "CH2C(O)CHC(CH)O* → CH2C(O)CHC(C)O* + H*", "times": "2", "values": "as above"}, {"step": "CH2C(O)CHC(C)O* → CH2C(O)CC(C)O* + H*", "times": "2", "values": "as above"}, {"step": "CH2C(O)CC(C)O* → CHC(O)CC(C)O* + H*", "times": "2", "values": "as above"}, {"step": "CHC(O)CC(C)O* → CC(O)CC(C)O* + H*", "times": "2", "values": "as above"}, {"step": "CC(O)CC(C)O* → CC(C)O* + CCO*", "times": "2", "values": "as above"}, {"step": "CC(C)O* → CCO* + C*", "times": "2", "values": "as above"}, {"step": "CCO* → CO* + C*", "times": "4", "values": "as above"}, {"step": "MoO* → Mo(s) + O*, as at a kink, with no saddle by assumption", "values": "as above"}, {"step": "C* + O* → CO*", "times": "2", "values": "as above"}, {"step": "CO* → CO(g)", "times": "6", "values": "as above"}, {"step": "2 H* → H2*", "times": "7", "values": "as above"}, {"step": "H2* → H2(g)", "times": "7", "values": "as above"}]}, "by_thermodynamics": {"about": "Each reactant's most favourable overall reaction by itself or with the film, whatever its rate, among the calculated solids and this network's gases, by rev-vdW-DF2's free energy at 300 °C.", "MoO2(acac)2": {"reaction": "22 Mo(s) + MoO2(acac)2(g) → 10 Mo2C(s) + 3 MoO2(s) + 7 H2(g)", "electronic energy, and free energy at 200, 300 and 400 °C with each gas at 1 bar, in eV": {"rev-vdW-DF2": [-9.83, -14.19, -14.71, -15.26], "r²SCAN+rVV10": [-9.15, -13.51, -14.02, -14.58], "optB88-vdW": [-9.86, -14.22, -14.74, -15.29], "RPBE": [-4.79, -9.15, -9.66, -10.22]}, "agreement": "The functionals agree on the sign at 300 °C, where they differ by up to 5.08 eV, or 38% of its mean size."}, "O2": {"reaction": "Mo(s) + O2(g) → MoO2(s)", "electronic energy, and free energy at 200, 300 and 400 °C with each gas at 1 bar, in eV": {"rev-vdW-DF2": [-6.27, -5.32, -5.13, -4.94], "r²SCAN+rVV10": [-6.48, -5.53, -5.34, -5.15], "optB88-vdW": [-6.56, -5.61, -5.42, -5.23], "RPBE": [-5.19, -4.23, -4.04, -3.86]}, "agreement": "The functionals agree on the sign at 300 °C, where they differ by up to 1.38 eV, or 28% of its mean size."}, "H2": "none"}, "decomposition_in_the_gas": {"method": "Single points in Gaussian bases in our DFT code, on PBE0-D3(BJ) structures, for the single steps that a search with the learned potential OrbMol-v2 found likeliest. Saddles have transition-state theory's rates, and bonds that break without one a ceiling, from rejoining at every collision. The rates are for 10 Pa of the vapour in 100 Pa of N2, and are forward ones alone, so less is lost where the products rejoin. Surfaces, chains and routes of several steps aren't counted, and can be far faster. Against 5 measured rates of silanes' and aluminium alkyls' eliminations at high pressure, the rates were off by a mean factor of 18.1 in ωB97M-V, 19.8 in PBE0-D3(BJ) and 86.0 in r²SCAN-D4. As free-energy barriers, in ωB97M-V, 8 differences between them of over 0.2 eV (0.68 on average) were 29% off, and 100% had the right sign. So ωB97M-V missed our pass mark (tenfold, with differences under 50% off and 85% right in sign). No transition metal's rate was checked, nor the slowing at low pressure. These rates aren't in the simulation.", "MoO2(acac)2": {"fastest_at_400_°C": "MoO2(acac)2 → MoO2(CH3C(O)CHC(CH2)O) + Hacac", "log10 of the calculated channels' forward rate per second at 200, 300 and 400 °C": {"ωB97M-V": [-7.6, -4.1, -1.4], "PBE0-D3(BJ)": [-6.2, -2.9, -0.6], "r²SCAN-D4": [-5.9, -2.7, -0.4], "ωB97M(2)": [-8.1, -4.5, -2.0], "CCSD(T)": [-8.0, -4.4, -1.9]}}, "O2": {"fastest_at_400_°C": "O2 → 2 O", "log10 of a ceiling on the calculated channels' forward rate per second at 200, 300 and 400 °C": {"ωB97M-V": [-48.3, -38.7, -32.0], "PBE0-D3(BJ)": [-49.1, -39.4, -32.5], "r²SCAN-D4": [-51.4, -41.2, -34.1], "ωB97M(2)": [-47.9, -38.4, -31.7], "CCSD(T)": [-45.8, -36.6, -30.2]}}, "H2": {"fastest_at_400_°C": "H2 → 2 H", "log10 of a ceiling on the calculated channels' forward rate per second at 200, 300 and 400 °C": {"ωB97M-V": [-39.8, -31.6, -25.8], "PBE0-D3(BJ)": [-38.0, -30.1, -24.5], "r²SCAN-D4": [-39.4, -31.3, -25.6], "ωB97M(2)": [-39.8, -31.6, -25.8], "CCSD(T)": [-40.2, -31.9, -26.1]}}}}, "simulated_growth": {"about": "Simulated every 25 °C. Growth is the metal's atoms a nm² in the last cycle, and counts from 0.15. It's unlimited, as in chemical vapour deposition, if it's over 30 or if a dose of the precursor by itself still deposits over a quarter as much after 200 to 1,900 s of it, on the shared steps, which lack any traps or routes that this cycle's add. That deposit may then still be changing, by tenfold or more. What one reactant deposits otherwise is named at about that share, and etching is a net loss of the metal. Such rates assume an endless supply of gas. Self-limited growth needn't be saturated, since the cycle may clear the residues that stop a reactant by itself. A window is where growth is self-limited, the metal's share of the deposit is within 9 at.% of the film's, the precursor doesn't go on depositing with its residues, and no foreign solid is named. One is named only if it's favoured at the end of every dose (in unlimited growth, of the precursor's), among the elements and the incomplete set of compounds, nearly all binary, that were calculated. The face also has to hold over one atom a nm² of each of its foreign elements, even if only in whole ligands, so a solid may be favoured within a window too. Of several, the one that gains most for each of its atoms is named, though another may be more stable. Wherever growth passed those tests as self-limited, up to five cycles were also run with the precursor's dose 100 times as long, and likewise with that of any co-reactant with Al or Zn. The precursor's part of a deposit is its metal, and that co-reactant's is all the rest. Unless that part was then under 4.5 atoms a nm², or under 7.5 times the usual growth, whole runs followed with the dose 10 and 100 times as long, and one that swings gives its mean. A rise from one length to the next is steep if each usual dose's length adds over 0.15 atoms a nm², and over a quarter of the usual growth. Growth doesn't count as self-limited where that part passes 45 atoms a nm² (80 for the precursor on a metal, with a co-reactant of Si or B, or with one of Al or Zn where the precursor alone deposits under 0.15) with or after a steep rise, even if it then levels off. Where the hundredfold dose gave under 45, but over 13.5 and over 22.5 times the usual growth, a dose 1,000 times as long was run too, which counts only if its own rise is steep. All those runs start from the clean face, which a longer dose can poison sooner, so a rise can be missed. The amounts are given up to 400 °C, and not for the further runs. All four functionals put every checked deposition from a halide, a carbonyl or RuO4 too far uphill, by about half of its enthalpy's mean size, so a lack of growth, or etching, may be false even where they agree.", "doubt": "In the model all sites are alike, and each fragment and top has the best place that was found, so on this face every site can act as the step's edge, and the terraces have no paths of their own. As the precursor lands, a ligand already lets go of much of its hold on the metal, so its binding includes that, and its first barriers aren't those of the whole molecule. Whether a search finds such a form is partly chance, and can make similar precursors' binding differ by over 2 eV. The precursor's carbon has no sink in the model's main runs, so any that stays shuts the face, and limits the growth by assumption. A lack of deposition by the precursor alone, or a window's upper end, is therefore no sign that it's stable. In the other limit, if its carbon can also become graphite with no barrier, which may be too easy, the precursor alone first goes on depositing at 500 °C in rev-vdW-DF2. Only bare C atoms and chains become graphite, so any other fragments can jam the face, and delay that by over 100 K. Near or below the simulated amounts of C* and O*, DFT's layers rebuild the face or react, so their saturation is unsure, and a real face may go on reacting.", "rev-vdW-DF2": {"outcomes": {"50 to 575 °C": "no growth of Mo, with solid MoO2 favoured", "600 to 625 °C": "no growth of Mo", "650 °C": "self-limited growth"}, "°C": [100, 150, 200, 250, 300, 350, 400], "Mo in a cycle": [0, 0, 0, 0, 0, 0, 0], "Mo from the precursor alone, with no sink for its carbon": [0, 0, 0, 0, 0.022, 0, 0], "Mo from the precursor alone, if its residues can form solids, and its carbon graphite, with no barrier": [0, 0, 0, 0, 0, 0, 0], "C left in broken ligands by its first dose": [9.3, 8.4, 9.2], "at_400_°C_where_the_cycles_give_no_growth": {"left_on_each_nm2": {"O*": 19}}}, "r²SCAN+rVV10": {"outcomes": {"50 to 625 °C": "no growth of Mo, with solid MoO2 favoured", "650 °C": "self-limited growth"}, "°C": [100, 150, 200, 250, 300, 350, 400], "Mo in a cycle": [0, 0, 0, 0, 0, 0, 0], "Mo from the precursor alone, with no sink for its carbon": [0, 0, 0, 0, 0, 0.015, 0], "Mo from the precursor alone, if its residues can form solids, and its carbon graphite, with no barrier": [0, 0.0065, 0.0052, 0, 0, 0, 0], "C left in broken ligands by its first dose": [10, 8.7], "at_400_°C_where_the_cycles_give_no_growth": {"left_on_each_nm2": {"O*": 19}}}, "optB88-vdW": {"outcomes": {"50 to 650 °C": "no growth of Mo, with solid MoO2 favoured"}, "°C": [100, 150, 200, 250, 300, 350, 400], "Mo in a cycle": [0, 0, 0, 0, 0, 0, 0], "Mo from the precursor alone, with no sink for its carbon": [0, 0, 0, 0, 0.019, 0, 0], "Mo from the precursor alone, if its residues can form solids, and its carbon graphite, with no barrier": [0, 0, 0, 0, 0, 0, 0], "C left in broken ligands by its first dose": [8.2, 8.5], "at_400_°C_where_the_cycles_give_no_growth": {"left_on_each_nm2": {"O*": 21}}}, "RPBE": {"outcomes": {"50 to 400 °C": "no growth of Mo, with solid Mo4O11 favoured", "425 to 650 °C": "etching"}, "°C": [100, 150, 200, 250, 300, 350, 400], "Mo in a cycle": [0, 0, 0, 0, 0, 0, -0.013], "Mo from the precursor alone, with no sink for its carbon": [0, 0, 0, 0, 0, 0.016, 0], "Mo from the precursor alone, if its residues can form solids, and its carbon graphite, with no barrier": [0, 0, -0.0098, 0, 0, 0, 0.12], "C left in broken ligands by its first dose": [8.9, 10, 9.9, 9.8, 7.7, 6.8, 6.1], "at_400_°C_where_the_cycles_give_no_growth": {"left_on_each_nm2": {"O*": 16}}}, "rev-vdW-DF2, if every adsorbate crowds every other": {"50 to 75 °C": "no growth of Mo, with solid MoO2 favoured", "100 to 125 °C": "no growth of Mo, with solid C favoured", "150 to 175 °C": "no growth of Mo, with solid MoO2 favoured", "200 to 275 °C": "no growth of Mo, with solid C favoured", "300 to 650 °C": "no growth of Mo, with solid MoO2 favoured"}}, "one_simulated_cycle": {"about": "Cycle 3 of rev-vdW-DF2's simulation at 650 °C, on each nm². Only the largest amounts are given.", "doses": [{"dose": "MoO2(acac)2", "gases_given_off_less_taken_up": {"CO(g)": 51, "H2(g)": 44, "MoO2(acac)2(g)": -6.3}, "left_after_its_purge": {"C2*": 4.2, "C*": 3.5, "Mo*": 0.073}}, {"dose": "O2", "gases_given_off_less_taken_up": {"O2(g)": -15, "CO(g)": 8.3, "CO2(g)": 0.47}, "left_after_its_purge": {"O*": 19, "CC(O)CC(C)O*": 0.6, "Mo*": 0.073}}, {"dose": "H2", "gases_given_off_less_taken_up": {"H2(g)": -5.3, "H2O(g)": 5.0, "CO(g)": 2.2, "C2H2(g)": 0.4, "MoO3(g)": 0.0075}, "left_after_its_purge": {"O*": 13, "Mo*": 0.073, "MoO2*": 0.065}}]}, "simulated_window_up_to_400_°C": {"rev-vdW-DF2": "none", "r²SCAN+rVV10": "none", "optB88-vdW": "none", "RPBE": "none", "agreement": "No functional has one.", "rev-vdW-DF2, if every adsorbate crowds every other": "none", "solids_within_a_cycle": "At 650 °C rev-vdW-DF2 favours solid C after MoO2(acac)2, by 0.53 eV an atom; and MoO2 after O2, by 1.31 eV an atom. The model keeps such atoms on top, for another dose to remove, so a real film may be less pure, or that solid."}}